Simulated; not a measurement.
{"step": "Si–H → bare Si + H on a nearby anion", "site": "a dangling bond on Si, backed by two Si and one Ge (a model of the Pb1 centre)", "place": "1.0 Å into the Si₀.₇₅Ge₀.₂₅ from interface 1, strained Si₀.₇₅Ge₀.₂₅(001) under SiO₂", "stack": "SiO₂ on strained Si₀.₇₅Ge₀.₂₅(001)", "series": ["the step X–H → bare X + H on a nearby anion (X is the site's own atom), at the dangling bonds in a stack of SiO₂ on strained Si₀.₇₅Ge₀.₂₅(001)", "X–H → bare X + H on a nearby anion (X is the site's own atom), at the dangling bond that H109 leaves in a stack of SiO₂ on Si(001) (model 3), and in stacks of the same bonding, by the channel's share of Ge"], "model": "The clean cell has 208 atoms and is 10.9 × 10.9 Å in the plane. It repeats 18 Å of Si₀.₇₅Ge₀.₂₅ and 12 Å of amorphous SiO₂, with no vacuum. In the plane the Si₀.₇₅Ge₀.₂₅ has r²SCAN's lattice constant of Si (a = 5.444 Å). The alloy is ordered, but its atoms that bond to the film's anions are all Si, and so are those that bear H. Its band edges are those of a 16-atom cell of another order, which in r²SCAN lay within 0.06 eV (about 10% of the gap) of the mean of six random 64-atom ones. The film is one small, fully bonded network of about 2.2 g/cm³, which stands in for the glass. The channel's atoms with one, two and three bonds to O number 2, 5 and 2 at interface 1, and 2, 5 and 0 at interface 2. The cell has the bonds of a model of SiO₂ on Si(001). That is one of 48 networks that were annealed by switching bonds under a model of springs, with six H atoms on chosen sorts of site. The learned potential PET-MAD relaxed the lowest, and r²SCAN chose among eight for a low energy, a clean gap, a small field in the channel and a usual density. The cell was aged until 47 anneals and pushes with PET-MAD proposed nothing that r²SCAN put 0.01 eV lower. r²SCAN then relaxed its atoms and its period. A real interface has many local structures, and this is only one. The disorder of so small a cell leaves a built-in field of about 0.5 V/nm in the film, in HSE06, which shifts its levels with depth. The alloy's order has two planes of pure Si and two of half Ge in turn, which a trend with depth will follow. The three planes beside interface 2 have no Ge.", "method": "Plane-wave PAW DFT in our DFT code, with waves that fade out about a cutoff of 510 eV and end at 561, the one k-point (¼, ¼, ¼) and 0.01 eV of Gaussian smearing. A model of springs sketched routes for this step, with its possible partners and the sides from which they meet. A learned potential followed those, and proposed 2 routes. The meta-GGA r²SCAN took a single point at each one's top, and relaxed the ends of each, with all atoms free in a fixed lattice. It ran a climbing-image nudged elastic band of five inner images on 1 of them. The screened hybrid HSE06 then relaxed that route's ends and band again. The values in the double range-separated hybrid HISS are single points on HSE06's structures. The values in the GGA RPBE are single points on r²SCAN's structures. The periodic images of each stage's fitted dipole are removed by this study's own model of layered dielectrics. Every functional's start, top and end were solved with a search for lower electronic states. This is one step at one site of one model, and another mechanism can be lower. The energies have no vibrations, tunnelling or temperature.", "known_errors": "Against 10 measured activation energies of H₂'s reaction with dangling bonds and of the H's loss, with zero-point terms, HSE06 was 0.35 eV off on average (16% of their size). That missed our marks, but beat predicting no change between like cases. The others' mean misses were: HISS 0.36 eV (17%), r²SCAN 0.39 eV (18%). At the Si and Ge of a channel, its barriers counted from H₂ in the gas were on average 0.33 eV too low (21%), and its energies to free an H atom 0.48 eV too high (18%). Some of the measured barriers count from H₂ dissolved in the oxide, which could move that first error by 0.1 eV (6%) either way. Those are all in Si, SiGe, SiC or SiO₂, and no other material's, passivant's or step's energy was checked. In 162 cases drawn at random, a wider search from another seed found a top over 0.1 eV lower in r²SCAN for 11, by up to 1.05 eV (65% of its barrier). In 124 cases, VASP's r²SCAN barrier on the same structures differed by 0.01 eV on average (0.9%).", "conventions": "The reaction energy is the end's less the start's. Each is this route's own local minimum, with the reactants or the products side by side, and their lowest form can lie well under it. Atoms keep their numbers in the clean stack, but for added ones and the site's own H, which follow those, and z runs across the layers. Each near atom is given in one periodic image, so a bond may cross the cell's edge. An IAO charge is an atom's charge in our DFT code's intrinsic atomic orbitals.", "bonds_in_HSE06": {"broken": ["Si102–H209"], "formed": ["O197–H209"]}, "barrier_eV": {"HSE06": 2.69, "HISS": 2.91, "r²SCAN": 2.8, "RPBE": 2.59}, "reverse_barrier_eV": {"HSE06": 0.27, "HISS": 0.25, "r²SCAN": 0.3, "RPBE": 0.34}, "reaction_energy_eV": {"HSE06": 2.41, "HISS": 2.66, "r²SCAN": 2.5, "RPBE": 2.25}, "agreement_of_the_functionals": {"spread_of_the_barrier": "0.32 eV, or 12% of HSE06's barrier", "all_give_the_reaction_energy_one_sign": true}, "paths": {"HSE06": {"distance_along_it_angstrom": [0.0, 0.82, 1.75, 2.55, 3.35, 4.19, 4.84], "uncorrected_energy_eV": [0.0, 0.11, 1.37, 2.67, 2.7, 2.54, 2.43], "lengths_angstrom": {"Si102–H209": [1.47, 1.48, 1.55, 2.13, 2.39, 2.96, 3.24], "O197–H209": [3.2, 2.81, 1.78, 1.03, 0.99, 0.98, 1.0]}}, "r²SCAN": {"distance_along_it_angstrom": [0.0, 0.69, 1.31, 2.04, 2.72, 3.51, 4.26], "uncorrected_energy_eV": [0.0, 0.11, 0.78, 2.71, 2.81, 2.67, 2.51], "lengths_angstrom": {"Si102–H209": [1.47, 1.49, 1.5, 1.88, 2.34, 2.88, 3.24], "O197–H209": [3.21, 2.79, 2.12, 1.24, 1.0, 0.98, 1.01]}}}, "hydrogen's_vibrations_in_r²SCAN": {"moving_atoms_with_all_others_held": ["H209"], "harmonic_modes_per_cm": {"start": [601, 661, 2255], "top": [277, 1235, 2984], "end": [836, 1295, 2810]}, "note": "The top's unstable mode needs atoms that are held here, so it isn't among these, and the top's zero-point term keeps a mode too many.", "zero_point_energy_to_add_eV": {"barrier": {"H": 0.061, "D": 0.043}, "reverse_barrier": {"H": -0.028, "D": -0.019}, "reaction_energy": {"H": 0.088, "D": 0.062}}}, "rates": {"about": "Estimates as (kT/h) exp(−barrier/kT), with any zero-point term above, and with no entropy or tunnelling. They are for atoms that already lie as at that end, so the supply of a reactant isn't in them. A barrier under 0.15 eV has none, nor has a path with no top between its ends, or an end that is held or that lies over a dip. The isotope ratio is from the harmonic partition functions of the modes above. An error of 0.1 eV is a factor of 18 at 125 °C, and of 6 at 400 °C.", "forward at 125 °C": {"log10_per_second": {"HSE06": -21.9, "HISS": -24.7, "r²SCAN": -23.3, "RPBE": -20.6}, "spread_in_decades": 4.1, "rate_over_that_with_D_for_every_moving_H": 0.6}, "forward at 400 °C": {"log10_per_second": {"HSE06": -7.4, "HISS": -9.1, "r²SCAN": -8.3, "RPBE": -6.7}, "spread_in_decades": 2.4, "rate_over_that_with_D_for_every_moving_H": 0.8}, "reverse at 125 °C": {"log10_per_second": {"HSE06": 9.9, "HISS": 10.1, "r²SCAN": 9.5, "RPBE": 9.0}, "spread_in_decades": 1.1, "rate_over_that_with_D_for_every_moving_H": 1.1}, "reverse at 400 °C": {"log10_per_second": {"HSE06": 11.3, "HISS": 11.5, "r²SCAN": 11.1, "RPBE": 10.8}, "spread_in_decades": 0.7, "rate_over_that_with_D_for_every_moving_H": 1.0}}, "electrons_in_HSE06": {"gap of Si₀.₇₅Ge₀.₂₅, eV": 0.91, "start": {"iao_charges": {"H209": -0.06, "Si102": 0.02, "O197": -0.91}}, "top": {"iao_charges": {"H209": 0.41, "Si102": -0.37, "O197": -0.75}, "localised orbitals over the valence edge of Si₀.₇₅Ge₀.₂₅": [{"eV": -0.21, "spin": "both", "filling": 1.0, "largest_shares": {"Si102": 0.27, "Si94": 0.05, "Ge91": 0.05, "Si97": 0.05}}]}, "end": {"iao_charges": {"H209": 0.4, "Si102": -0.32, "O197": -0.76}, "localised orbitals over the valence edge of Si₀.₇₅Ge₀.₂₅": [{"eV": -0.18, "spin": "both", "filling": 1.0, "largest_shares": {"Si102": 0.31, "Ge91": 0.06, "Si81": 0.05, "Si94": 0.05}}]}}, "ends_in_HSE06": {"start": [{"atom": "H209", "bonds_angstrom": {"Si102": 1.473}}, {"atom": "Si102", "bonds_angstrom": {"H209": 1.473, "Si97": 2.332, "Si94": 2.335, "Ge91": 2.365}, "bond_angles_degrees": [101.4, 109.0, 109.3, 111.2, 112.5, 112.9]}, {"atom": "O197", "bonds_angstrom": {"Si138": 1.61, "Si97": 1.616}, "bond_angles_degrees": [149.9]}], "end": [{"atom": "H209", "bonds_angstrom": {"O197": 1.001}}, {"atom": "Si102", "bonds_angstrom": {"Si97": 2.296, "Si94": 2.353, "Ge91": 2.387}, "bond_angles_degrees": [94.2, 95.6, 103.2]}, {"atom": "O197", "bonds_angstrom": {"H209": 1.001, "Si138": 1.686, "Si97": 1.873}, "bond_angles_degrees": [105.9, 111.5, 137.8]}]}, "near_atoms_in_HSE06_angstrom": {"start": {"H209": [-0.27, 1.99, -0.38], "O197": [1.29, -0.76, 0.1], "Si138": [1.02, -0.75, 1.69], "Si97": [1.79, -0.01, -1.24], "Si102": [0.17, 1.6, -1.73], "O173": [-0.57, -0.81, 2.06], "O144": [-1.53, -2.0, -1.05], "O177": [1.66, 0.61, 2.24], "O171": [-3.09, 0.0, -0.25], "O107": [2.05, -1.14, -2.36], "Si101": [-2.6, -0.85, -1.54], "O152": [-2.36, 2.46, 0.47], "Si94": [-1.52, 0.63, -3.0], "O192": [1.69, -2.1, 2.29], "O108": [3.3, 0.61, -1.25], "Si104": [-0.49, -3.16, -1.61], "Si123": [-3.58, 1.39, 0.42], "Si89": [1.0, -2.16, -3.1], "O196": [0.09, -3.95, -0.29], "O191": [-0.31, 4.41, 0.52], "Si125": [-1.89, 4.01, 0.71], "Ge91": [1.19, 3.39, -2.89], "H106": [4.02, -2.37, -0.89]}, "top, those over 0.1 Å from the start": {"H209": [0.0, 0.0, 0.0], "O197": [0.84, -0.5, 0.12], "Si138": [0.96, -0.7, 1.8], "Si97": [1.63, 0.21, -1.44], "Si102": [-0.03, 1.8, -1.58], "O173": [-0.59, -0.71, 2.25], "O107": [1.92, -1.21, -2.15], "O192": [1.65, -2.11, 2.14], "O108": [3.18, 0.67, -1.28]}, "end, those over 0.1 Å from the start": {"H209": [0.02, -1.13, -0.28], "O197": [0.87, -0.73, 0.05], "Si138": [0.92, -0.68, 1.73], "Si97": [1.57, 0.25, -1.39], "Si102": [-0.04, 1.88, -1.48], "O173": [-0.62, -0.7, 2.2], "O144": [-1.33, -1.88, -1.04], "O177": [1.72, 0.65, 2.03], "O107": [1.88, -1.07, -2.27], "Si101": [-2.5, -0.8, -1.59], "Si94": [-1.39, 0.7, -3.0], "O108": [3.14, 0.68, -1.23]}}, "other_routes_in_r²SCAN": ["Its end relaxed to the start's bonds, or most of the way."], "run_times": ["r²SCAN relaxation in our DFT code (208 atoms): 37 s on 16 vCPUs (AMD EPYC).", "r²SCAN single point with a search for lower states in our DFT code, 4 runs (208 atoms): 97 to 238 s each on 16 vCPUs (AMD EPYC, Intel Xeon).", "sketches of the reaction's routes from a model of springs: 4 s on 2 vCPUs (AMD EPYC).", "searches for saddles and their ends with a learned potential, and not DFT (208 atoms): 13 s on one shared H100.", "r²SCAN single point in our DFT code, 2 runs (208 atoms): 29 to 56 s each on 16 vCPUs (AMD EPYC, Intel Xeon).", "r²SCAN relaxation of a reaction's end in our DFT code, 4 runs (208 atoms): 60 to 116 s each on 16 vCPUs (AMD EPYC, Intel Xeon).", "r²SCAN elastic band in our DFT code (208 atoms): 1,011 s on 16 vCPUs (Intel Xeon).", "HSE06 relaxation in our DFT code (208 atoms): 221 s on 16 vCPUs (AMD EPYC).", "HSE06 single point with a search for lower states in our DFT code (208 atoms): 34 s on one H100.", "HSE06 relaxation of a reaction's end in our DFT code, 2 runs (208 atoms): 379 to 582 s each on 16 vCPUs (AMD EPYC 9755, Intel Xeon).", "HSE06 elastic band in our DFT code (208 atoms): 1,000 s on 32 vCPUs (AMD EPYC).", "HSE06 single point with a search for lower states in our DFT code, 3 runs (208 atoms): 424 to 516 s each on 32 vCPUs (AMD EPYC, Intel Xeon).", "HISS single point with a search for lower states in our DFT code, 3 runs (208 atoms): 510 to 1,251 s each on 32 vCPUs (AMD EPYC, Intel Xeon).", "HISS single point with a search for lower states in our DFT code (208 atoms): 58 s on one H200.", "RPBE single point with a search for lower states in our DFT code, 4 runs (208 atoms): 51 to 182 s each on 16 vCPUs (AMD EPYC, Intel Xeon).", "r²SCAN displacements of hydrogen in our DFT code, 3 runs (208 atoms): 145 to 238 s each on 16 vCPUs (AMD EPYC, Intel Xeon, Intel Xeon 6975P-C)."]}